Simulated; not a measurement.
{"series": "Permittivity and gap: a (001) superlattice of anatase TiO₂ and HfO₂, stress-free", "what_changes": "the number of planes of each", "about": "These values are gathered from the members' own records, and the series may have further members that aren't given here. A pair of members is compared in the methods that have both. The methods disagree on it if two put it in opposite orders, each by more than any stated margin, and it's otherwise too close to tell if one is within that margin. Signs are counted likewise. A percentage is null where the mean size is within the margin. Agreement between methods doesn't show that they're right.", "quantities": [{"quantity": "1000 over the mean static permittivity"}, {"quantity": "the gap, in eV", "methods_and_checks": [{"for": ["TiO₂ alone"], "about": "DFT in VASP at 0 K, in small ordered cells, from structures that the learned potential PET-MAD proposed. Each functional has its own relaxations, but for the hybrids and any G₀W₀, which are on the r²SCAN+rVV10 structures. Of the checks against measurements that bear on such cells, HSE06 passed 1 and missed none, as the members' records say."}, {"for": ["5 and 1", "3 and 1", "2 and 1", "1 and 1", "2 and 2"], "about": "DFT in VASP at 0 K, in small ordered cells, from structures that the learned potential PET-MAD proposed. Each functional has its own relaxations, but for the hybrids and any G₀W₀, which are on the r²SCAN+rVV10 structures. Of the checks against measurements that bear on such cells, HSE06 passed 1 and missed none, as the members' records say. None was of a superlattice."}], "agreement": {"margin": 0.02, "all methods": {"on_each_pair's_order": {"agree": 12, "disagree": 1, "too_close_to_tell": 2}}, "PBEsol against r²SCAN+rVV10": {"on_each_pair's_order": {"agree": 13, "disagree": 0, "too_close_to_tell": 2}, "mean_difference": -0.37, "mean_absolute_difference_as_percent_of_the_mean_size": 13.8}, "HSE06 against r²SCAN+rVV10": {"on_each_pair's_order": {"agree": 13, "disagree": 0, "too_close_to_tell": 2}, "mean_difference": 1.16, "mean_absolute_difference_as_percent_of_the_mean_size": 43.2}, "dielectric-dependent hybrid against r²SCAN+rVV10": {"on_each_pair's_order": {"agree": 12, "disagree": 0, "too_close_to_tell": 3}, "mean_difference": 1.2, "mean_absolute_difference_as_percent_of_the_mean_size": 44.8}}}, {"quantity": "1000 over the static permittivity normal to the layers", "methods_and_checks": ["DFT in VASP at 0 K, in small ordered cells, from structures that the learned potential PET-MAD proposed. Each functional has its own relaxations. A ferroelectric cell's permittivity is that of one frozen domain. So a dopant or strain that makes it more polar can lower it here, and yet raise it at room temperature, by bringing the Curie point nearer. No such permittivity has a check against measurements. Of the checks against measurements that bear on such cells, r²SCAN+rVV10 passed 1 and missed 2, as the members' records say. None was of a superlattice."], "agreement": {"margin": 0.6, "all methods": {"on_each_pair's_order": {"agree": 7, "disagree": 2, "too_close_to_tell": 1}}, "PBEsol against r²SCAN+rVV10": {"on_each_pair's_order": {"agree": 9, "disagree": 0, "too_close_to_tell": 1}, "mean_difference": -2.16, "mean_absolute_difference_as_percent_of_the_mean_size": 4.5}}}, {"quantity": "the permittivity between fields of ±1 MV/cm normal to the layers", "methods_and_checks": ["DFT in VASP at 0 K, in small ordered cells, from structures that the learned potential PET-MAD proposed. Each functional has its own relaxations. Of the checks against measurements that bear on such cells, r²SCAN+rVV10 passed none and missed 1, as the members' records say. None was of a superlattice."], "agreement": {"margin": 0.7, "all methods": {"on_each_pair's_order": {"agree": 6, "disagree": 0, "too_close_to_tell": 4}}, "PBEsol against r²SCAN+rVV10": {"on_each_pair's_order": {"agree": 7, "disagree": 0, "too_close_to_tell": 3}, "mean_difference": 1.12, "mean_absolute_difference_as_percent_of_the_mean_size": 5.3}}}]}